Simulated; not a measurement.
{"series": "Core levels after adsorption of CH3F on the metals, nitrides and oxides that meet in selective deposition", "what_changes": "the surface", "about": "These values are gathered from the members' own records, and the series may have further members that aren't given here. A pair of members is compared in the methods that have both. The methods disagree on it if two put it in opposite orders, each by more than any stated margin, and it's otherwise too close to tell if one is within that margin. Signs are counted likewise. A percentage is null where the mean size is within the margin. Agreement between methods doesn't show that they're right.", "quantities": [{"quantity": "F 1s binding energy from the Fermi level, in eV", "methods_and_checks": ["Plane-wave PAW DFT in VASP 6.6.1, as the difference of total energies with and without a core hole, corrected on a surface for the hole's periodic images. Each functional takes the same structure, which r²SCAN+rVV10 in our DFT code relaxed, mostly from a learned potential's proposal. Each element's binding energies are tied to one measured line, so the functionals' agreement on their size shows little, and it's their changes between members that test them. The runs have a frozen core, and on our test molecules r²SCAN's 2p shifts of Al, Si, P and S were on average 6 to 7% larger than all-electron PySCF's, by up to 0.6 eV, and some metals' were off by as large a share or more. A small shift whose initial- and final-state parts nearly cancel can be off by a larger one. A member with unlike atoms of an element gives the sort that its note names. Unless the quantity names an element, that atom can be of another element from one member to the next, as the one that binds comes first. Outside metals each face has its own zero, its vacuum level, so a change of binding energy between faces includes that of their potentials, and spectra wouldn't show it as it stands. Members can differ in their site and coverage, and their own records have the known errors."], "members": [{"member": "bare Ru(0001)", "note": "1s of F in CH3F, bonded to C, and to Ru of the surface; its sort is unchecked against measurements", "r²SCAN": 686.39, "RPBE": 686.29, "PBEsol": 686.25}, {"member": "Ru(0001), with a quarter layer of O in hcp hollows (2×2)", "note": "1s of F in CH3F, bonded to C, and to Ru of the surface; its sort is unchecked against measurements", "r²SCAN": 686.54, "RPBE": 686.43, "PBEsol": 686.41}, {"member": "bare Mo(110)", "note": "1s of F in CH3F, bonded to C, and to Mo of the surface; its sort is unchecked against measurements", "r²SCAN": 686.9, "RPBE": 686.77, "PBEsol": 686.79}, {"member": "bare TiN(100)", "note": "1s of F in CH3F, bonded to C, and to Ti of the surface; its sort is unchecked against measurements", "r²SCAN": 688.06, "RPBE": 687.79, "PBEsol": 687.83}], "agreement": {"margin": 0.1, "all methods": {"on_each_member's_sign": {"agree": 4, "disagree": 0}, "on_each_pair's_order": {"agree": 6, "disagree": 0}}, "RPBE against r²SCAN": {"on_each_member's_sign": {"agree": 4, "disagree": 0}, "on_each_pair's_order": {"agree": 6, "disagree": 0}, "mean_difference": -0.153, "mean_absolute_difference_as_percent_of_the_mean_size": 0.0, "mean_absolute_difference_in_changes_between_members_as_percent_of_their_mean_size": 9.9}, "PBEsol against r²SCAN": {"on_each_member's_sign": {"agree": 4, "disagree": 0}, "on_each_pair's_order": {"agree": 6, "disagree": 0}, "mean_difference": -0.152, "mean_absolute_difference_as_percent_of_the_mean_size": 0.0, "mean_absolute_difference_in_changes_between_members_as_percent_of_their_mean_size": 6.9}}}, {"quantity": "shift from free CH3F's F bonded to C, in eV", "methods_and_checks": ["Plane-wave PAW DFT in VASP 6.6.1, as the difference of total energies with and without a core hole, corrected on a surface for the hole's periodic images. Each functional takes the same structure, which r²SCAN+rVV10 in our DFT code relaxed, mostly from a learned potential's proposal. Each element's binding energies are tied to one measured line, so the functionals' agreement on their size shows little, and it's their changes between members that test them. The runs have a frozen core, and on our test molecules r²SCAN's 2p shifts of Al, Si, P and S were on average 6 to 7% larger than all-electron PySCF's, by up to 0.6 eV, and some metals' were off by as large a share or more. A small shift whose initial- and final-state parts nearly cancel can be off by a larger one. A member with unlike atoms of an element gives the sort that its note names. Unless the quantity names an element, that atom can be of another element from one member to the next, as the one that binds comes first. Outside metals each face has its own zero, its vacuum level, so a change of binding energy between faces includes that of their potentials, and spectra wouldn't show it as it stands. Members can differ in their site and coverage, and their own records have the known errors."], "members": [{"member": "bare Ru(0001)", "note": "1s of F in CH3F, bonded to C, and to Ru of the surface; counted from free CH3F's F bonded to C; its sort is unchecked against measurements", "r²SCAN": -1.41, "RPBE": -1.68, "PBEsol": -1.53}, {"member": "Ru(0001), with a quarter layer of O in hcp hollows (2×2)", "note": "1s of F in CH3F, bonded to C, and to Ru of the surface; counted from free CH3F's F bonded to C; its sort is unchecked against measurements", "r²SCAN": -1.1, "RPBE": -1.38, "PBEsol": -1.25}, {"member": "bare Mo(110)", "note": "1s of F in CH3F, bonded to C, and to Mo of the surface; counted from free CH3F's F bonded to C; its sort is unchecked against measurements", "r²SCAN": -1.32, "RPBE": -1.62, "PBEsol": -1.43}, {"member": "bare TiN(100)", "note": "1s of F in CH3F, bonded to C, and to Ti of the surface; counted from free CH3F's F bonded to C; its sort is unchecked against measurements", "r²SCAN": -2.08, "RPBE": -2.42, "PBEsol": -2.23}, {"member": "hydroxylated monoclinic HfO₂(-111), with 2.3 terminal OH and 2.3 bridging OH per nm²", "note": "1s of F in CH3F, bonded to C, and to Hf of the surface; counted from free CH3F's F bonded to C; its sort is unchecked against measurements", "r²SCAN": -0.33, "HSE06": -0.33, "PBEsol": -0.45}], "agreement": {"margin": 0.1, "all methods": {"on_each_member's_sign": {"agree": 5, "disagree": 0}, "on_each_pair's_order": {"agree": 9, "disagree": 0, "too_close_to_tell": 1}}, "PBEsol against r²SCAN": {"on_each_member's_sign": {"agree": 5, "disagree": 0}, "on_each_pair's_order": {"agree": 9, "disagree": 0, "too_close_to_tell": 1}, "mean_difference": -0.13, "mean_absolute_difference_as_percent_of_the_mean_size": 10.4, "mean_absolute_difference_in_changes_between_members_as_percent_of_their_mean_size": 2.9}, "RPBE against r²SCAN": {"on_each_member's_sign": {"agree": 4, "disagree": 0}, "on_each_pair's_order": {"agree": 5, "disagree": 0, "too_close_to_tell": 1}, "mean_difference": -0.297, "mean_absolute_difference_as_percent_of_the_mean_size": 20.1, "mean_absolute_difference_in_changes_between_members_as_percent_of_their_mean_size": 7.6}}}, {"quantity": "C 1s binding energy from the Fermi level, in eV", "methods_and_checks": ["Plane-wave PAW DFT in VASP 6.6.1, as the difference of total energies with and without a core hole, corrected on a surface for the hole's periodic images. Each functional takes the same structure, which r²SCAN+rVV10 in our DFT code relaxed, mostly from a learned potential's proposal. Each element's binding energies are tied to one measured line, so the functionals' agreement on their size shows little, and it's their changes between members that test them. The runs have a frozen core, and on our test molecules r²SCAN's 2p shifts of Al, Si, P and S were on average 6 to 7% larger than all-electron PySCF's, by up to 0.6 eV, and some metals' were off by as large a share or more. A small shift whose initial- and final-state parts nearly cancel can be off by a larger one. A member with unlike atoms of an element gives the sort that its note names. Unless the quantity names an element, that atom can be of another element from one member to the next, as the one that binds comes first. Outside metals each face has its own zero, its vacuum level, so a change of binding energy between faces includes that of their potentials, and spectra wouldn't show it as it stands. Members can differ in their site and coverage, and their own records have the known errors."], "members": [{"member": "bare Ru(0001)", "note": "1s of C in CH3F, bonded to 3 H and F; its sort is unchecked against measurements", "r²SCAN": 286.78, "RPBE": 286.63, "PBEsol": 286.47}, {"member": "Ru(0001), with a quarter layer of O in hcp hollows (2×2)", "note": "1s of C in CH3F, bonded to 3 H and F; its sort is unchecked against measurements", "r²SCAN": 286.87, "RPBE": 286.72, "PBEsol": 286.57}, {"member": "bare Mo(110)", "note": "1s of C in CH3F, bonded to 3 H and F; its sort is unchecked against measurements", "r²SCAN": 287.09, "RPBE": 286.91, "PBEsol": 286.81}, {"member": "bare TiN(100)", "note": "1s of C in CH3F, bonded to 3 H and F; its own record has a doubt; its sort is unchecked against measurements. With a hole in every cell the work function is under 2 eV, so the species probably draws too many electrons.", "r²SCAN": 288.22, "RPBE": 287.95, "PBEsol": 287.87}], "agreement": {"margin": 0.1, "all methods": {"on_each_member's_sign": {"agree": 4, "disagree": 0}, "on_each_pair's_order": {"agree": 5, "disagree": 0, "too_close_to_tell": 1}}, "RPBE against r²SCAN": {"on_each_member's_sign": {"agree": 4, "disagree": 0}, "on_each_pair's_order": {"agree": 5, "disagree": 0, "too_close_to_tell": 1}, "mean_difference": -0.187, "mean_absolute_difference_as_percent_of_the_mean_size": 0.1, "mean_absolute_difference_in_changes_between_members_as_percent_of_their_mean_size": 8.6}, "PBEsol against r²SCAN": {"on_each_member's_sign": {"agree": 4, "disagree": 0}, "on_each_pair's_order": {"agree": 5, "disagree": 0, "too_close_to_tell": 1}, "mean_difference": -0.31, "mean_absolute_difference_as_percent_of_the_mean_size": 0.1, "mean_absolute_difference_in_changes_between_members_as_percent_of_their_mean_size": 4.8}}}, {"quantity": "shift from free CH3F's C bonded to 3 H and F, in eV", "methods_and_checks": ["Plane-wave PAW DFT in VASP 6.6.1, as the difference of total energies with and without a core hole, corrected on a surface for the hole's periodic images. Each functional takes the same structure, which r²SCAN+rVV10 in our DFT code relaxed, mostly from a learned potential's proposal. Each element's binding energies are tied to one measured line, so the functionals' agreement on their size shows little, and it's their changes between members that test them. The runs have a frozen core, and on our test molecules r²SCAN's 2p shifts of Al, Si, P and S were on average 6 to 7% larger than all-electron PySCF's, by up to 0.6 eV, and some metals' were off by as large a share or more. A small shift whose initial- and final-state parts nearly cancel can be off by a larger one. A member with unlike atoms of an element gives the sort that its note names. Unless the quantity names an element, that atom can be of another element from one member to the next, as the one that binds comes first. Outside metals each face has its own zero, its vacuum level, so a change of binding energy between faces includes that of their potentials, and spectra wouldn't show it as it stands. Members can differ in their site and coverage, and their own records have the known errors."], "members": [{"member": "bare Ru(0001)", "note": "1s of C in CH3F, bonded to 3 H and F; counted from free CH3F's C bonded to 3 H and F; its sort is unchecked against measurements", "r²SCAN": -1.77, "RPBE": -2.0, "PBEsol": -1.9}, {"member": "Ru(0001), with a quarter layer of O in hcp hollows (2×2)", "note": "1s of C in CH3F, bonded to 3 H and F; counted from free CH3F's C bonded to 3 H and F; its sort is unchecked against measurements", "r²SCAN": -1.52, "RPBE": -1.76, "PBEsol": -1.67}, {"member": "bare Mo(110)", "note": "1s of C in CH3F, bonded to 3 H and F; counted from free CH3F's C bonded to 3 H and F; its sort is unchecked against measurements", "r²SCAN": -1.87, "RPBE": -2.14, "PBEsol": -1.99}, {"member": "bare TiN(100)", "note": "1s of C in CH3F, bonded to 3 H and F; counted from free CH3F's C bonded to 3 H and F; its own record has a doubt; its sort is unchecked against measurements. With a hole in every cell the work function is under 2 eV, so the species probably draws too many electrons.", "r²SCAN": -2.67, "RPBE": -2.92, "PBEsol": -2.76}, {"member": "hydroxylated monoclinic HfO₂(-111), with 2.3 terminal OH and 2.3 bridging OH per nm²", "note": "1s of C in CH3F, bonded to 3 H and F; counted from free CH3F's C bonded to 3 H and F; its own record has a doubt; its sort is unchecked against measurements. Its energy was slow to settle, probably as electrons drifted into a level that the hole pulls down, so every functional's value may include some or all of that transfer.", "HSE06": -1.0, "PBEsol": -1.21}]}, {"quantity": "shift from the substrate's own line, of a surface atom that the species has changed, in eV", "methods_and_checks": ["Plane-wave PAW DFT in VASP 6.6.1, as the difference of total energies with and without a core hole, corrected on a surface for the hole's periodic images. Each functional takes the same structure, which r²SCAN+rVV10 in our DFT code relaxed, mostly from a learned potential's proposal. Each element's binding energies are tied to one measured line, so the functionals' agreement on their size shows little, and it's their changes between members that test them. The runs have a frozen core, and on our test molecules r²SCAN's 2p shifts of Al, Si, P and S were on average 6 to 7% larger than all-electron PySCF's, by up to 0.6 eV, and some metals' were off by as large a share or more. A small shift whose initial- and final-state parts nearly cancel can be off by a larger one. A member with unlike atoms of an element gives the sort that its note names. Unless the quantity names an element, that atom can be of another element from one member to the next, as the one that binds comes first. Outside metals each face has its own zero, its vacuum level, so a change of binding energy between faces includes that of their potentials, and spectra wouldn't show it as it stands. Members can differ in their site and coverage, and their own records have the known errors."], "members": [{"member": "bare Ru(0001)", "note": "3d5/2 of surface Ru bonded to 9 Ru, and to F of the species; its sort is unchecked against measurements", "r²SCAN": -0.26, "RPBE": -0.27, "PBEsol": -0.23}, {"member": "Ru(0001), with a quarter layer of O in hcp hollows (2×2)", "note": "3d5/2 of surface Ru bonded to 9 Ru, and to F of the species; its sort is unchecked against measurements", "r²SCAN": -0.38, "RPBE": -0.37, "PBEsol": -0.33}, {"member": "bare Mo(110)", "note": "3d5/2 of surface Mo bonded to 10 Mo, and to F of the species; its sort is unchecked against measurements", "r²SCAN": -0.06, "RPBE": -0.1, "PBEsol": -0.08}, {"member": "bare TiN(100)", "note": "2p3/2 of surface Ti bonded to 5 N, and to F of the species; its sort is unchecked against measurements", "r²SCAN": 0.14, "RPBE": 0.1, "PBEsol": 0.11}, {"member": "hydroxylated monoclinic HfO₂(-111), with 2.3 terminal OH and 2.3 bridging OH per nm²", "note": "4f7/2 of surface Hf bonded to 6 O, and to F of the species; its sort is unchecked against measurements", "r²SCAN": 0.26, "HSE06": 0.28, "PBEsol": 0.26}], "agreement": {"margin": 0.1, "all methods": {"on_each_member's_sign": {"agree": 3, "disagree": 0, "too_close_to_tell": 2}, "on_each_pair's_order": {"agree": 9, "disagree": 0, "too_close_to_tell": 1}}, "PBEsol against r²SCAN": {"on_each_member's_sign": {"agree": 4, "disagree": 0, "too_close_to_tell": 1}, "on_each_pair's_order": {"agree": 9, "disagree": 0, "too_close_to_tell": 1}, "mean_difference": 0.006, "mean_absolute_difference_as_percent_of_the_mean_size": 11.8, "mean_absolute_difference_in_changes_between_members_as_percent_of_their_mean_size": 12.5}, "RPBE against r²SCAN": {"on_each_member's_sign": {"agree": 2, "disagree": 0, "too_close_to_tell": 2}, "on_each_pair's_order": {"agree": 5, "disagree": 0, "too_close_to_tell": 1}, "mean_difference": -0.02, "mean_absolute_difference_as_percent_of_the_mean_size": 11.9, "mean_absolute_difference_in_changes_between_members_as_percent_of_their_mean_size": 10.2}}}]}